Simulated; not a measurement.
{"formula": "K2NdIO6", "space_group": "Fm-3m", "property": "band gap", "method": {"name": "HSE06, without phonons or spin–orbit coupling, but for the values that name the coupling", "program": "our DFT code", "known_error": "In our tests on crystals other than halides to which it gave 4 to 6 eV, HSE06 missed 14 measured band gaps by 0.4 eV on average, nearly always too narrow, and 28 edges of absorption by as much, either way."}, "notes": ["Real 4f levels can lie within the gap, and absorb light below it.", "The remaining notes are on the crystal's structure and ground state.", "Nd is calculated as trivalent, with its 4f electrons held in the core, so their moment and levels are left out. Its PAW file is pslibrary's, regenerated with an added f projector that was set by agreement with VASP.", "The ground state's values with spin–orbit coupling are our DFT code's without it, plus the changes that VASP finds in r²SCAN, since our DFT code can't add it with our PAW files that hold 4f electrons in the core."], "caution": "Some of these results are doubtful; see the notes after them.", "structure": {"cell": {"a": 8.413}, "sites": [["K", "8c", 0.25, 0.25, 0.25], ["Nd", "4a", 0, 0, 0], ["I", "4b", 0.5, 0.5, 0.5], ["O", "24e", 0.2765, 0, 0]], "relaxed_in": "r²SCAN", "starting_structure": "a calculated one from the Alexandria database"}, "values": {"band_gap_eV": 4.23, "gap_type": "indirect", "valence_top_at": "Γ", "conduction_bottom_at": "X", "least_direct_gap_eV": 4.26, "least_direct_gap_at": "X", "band_gap_with_spin_orbit_eV": 4.23, "least_direct_gap_with_spin_orbit_eV": 4.26}, "ground_state": {"method": "r²SCAN", "program": "our DFT code", "energy_above_hull_meV_per_atom": 0, "band_gap_eV": 3.09, "band_gap_with_spin_orbit_eV": 3.09, "magnetic_order_without_4f_moments": "none"}, "notes_on_the_results": {"notes": ["Spin–orbit coupling doesn't change the gap in VASP's r²SCAN on this structure, and so is taken not to change HSE06's. That is only an estimate. The least direct gap with it is estimated in the same way. The coupling can't be added in our DFT code, since our PAW files with 4f electrons in the core are only scalar-relativistic."]}, "run_times": {"this_property": ["Our DFT code, HSE06 single point (10 atoms, 4×4×4 k-mesh): 13 s on 16 vCPUs (Intel Xeon)."]}}